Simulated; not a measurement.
{"formula": "SnV2O6", "space_group": "C2/m", "property": "Bader charges", "method": {"name": "r²SCAN, with Bader's analysis of the density", "program": "our DFT code", "known_error": "In our tests on over 100 crystals, our DFT code's and VASP's mean charges of an element differed by 0.01 e in the median, and by about 0.3 e at most, in perchlorates, where our DFT code's match a calculation with all the electrons."}, "notes": ["Sites are numbered by element in the order of the structure's list, and are given only where an element's atoms differ by 0.05 e or more.", "A Bader charge is not an oxidation state: in a salt it's usually smaller, and in an alloy it also counts how the atoms share the space.", "Our own script averages the atoms' charges, and gives any maximum of the density on a bond between two like atoms of a non-metal or metalloid to those atoms.", "Electrons between the atoms, as in an electride, count as an atom's unless the density has a maximum there.", "The values leave out spin–orbit coupling.", "The remaining notes are on the crystal's structure and ground state.", "Without a U, r²SCAN can turn an insulating oxide or halide with moments into a metal.", "r²SCAN can give a metal moments that are too large, or that the real one lacks, and can choose the wrong order."], "caution": "The crystal's structure or ground state is in some doubt; see the notes after the results.", "structure": {"cell": {"a": 9.637, "b": 3.471, "c": 6.721, "beta": 116.88}, "sites": [["Sn", "2a", 0, 0, 0], ["V", "4i", 0.1663, 0, 0.6128], ["O", "4i", 0.0211, 0, 0.7076], ["O", "4i", 0.3024, 0, 0.4269], ["O", "4i", 0.3529, 0, 0.8893]], "relaxed_in": "r²SCAN", "starting_structure": "a calculated one from the Alexandria database"}, "values": {"mean_charges_e": {"Sn": 2.55, "V": 2.2, "O": -1.16}, "charges_of_unlike_sites_e": {"O1": -1.15, "O2": -1.11, "O3": -1.2}, "mean_basin_volumes_Å3": {"Sn": 10.8, "V": 6.9, "O": 12.6}}, "ground_state": {"method": "r²SCAN", "program": "our DFT code", "energy_above_hull_meV_per_atom": 88, "magnetic_order": "ferromagnetic", "kind_of_order_is_decided_in_this_method": false}, "notes_on_the_results": {"notes": ["The remaining notes are on the crystal's structure and ground state.", "The magnetic order is undecided, since the lowest states are too close to rank with confidence."]}, "run_times": {"this_property": ["Our DFT code, r²SCAN single point with Bader charges (9 atoms, 864 k-points, spin-polarised): 37 s on 16 vCPUs (AMD EPYC)."]}}